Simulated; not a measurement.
{"formula": "MnP4O11", "space_group": "P2_1/c", "property": "orbital make-up of the electronic states", "method": {"name": "r²SCAN+U (U = 1.7 eV on Mn), with Löwdin's projections of the states", "program": "our DFT code", "known_error": "In our tests on eleven compounds of Cr to Ni, VASP's U, which acts on other orbitals than our DFT code's, gave the d states 1 to 9 points more of the valence edge, in one made the lowest empty state another band's, and moved the d states' centre up by up to 0.4 eV and the anion's p down by up to 0.6 in the five where those were compared, while another choice of orbitals often changes a share by 10 to 60% of itself."}, "notes": ["Our DFT code projects the states on free atoms' orbitals, made orthogonal by Löwdin's method, and our own script averages over energy, so counts and shares are approximate.", "A shell's centre is the mean energy of the middle 80% of its filled states, over all its element's atoms, and its marks are the means around their 10% and 90% points. Its count includes its share of the bonds, so a formally empty shell has one too.", "Energies are from the valence-band top, and states are counted down to −12 eV. A shell may have gaps between its marks, so its centre is a mean and needn't be a level. Weight in a distant band can pull a mark far out, and the centre too.", "The U lowers the filled states of the shell that it acts on and raises the empty ones, so these figures depend on its size.", "The shares of the highest filled and the lowest empty state are means over any states that are degenerate with them. Those within 0.3 eV can differ, since a flatter band nearby can outweigh that state.", "The remaining notes are on the crystal's structure and ground state.", "In our tests on oxides of divalent Mn or Ni, the gap in r²SCAN with a U was mostly too narrow, by up to 1.8 eV.", "r²SCAN+U can choose the wrong magnetic order, or give one to a crystal that really has none."], "caution": "Some of these results are doubtful; see the notes after them.", "values": {"filled_shells": {"Mn 3d": {"electrons_per_atom": 5.1, "centre_eV": -1.34, "lower_mark_eV": -4.6, "upper_mark_eV": 0.0}, "P 3p": {"electrons_per_atom": 1.1, "centre_eV": -7.05, "lower_mark_eV": -10.7, "upper_mark_eV": -2.9}, "O 2p": {"electrons_per_atom": 4.8, "centre_eV": -4.47, "lower_mark_eV": -8.4, "upper_mark_eV": -2.1}}, "shares_within_0.3_eV_of_the_valence_band_top_percent": {"Mn 3d": 70, "O 2p": 22, "P 3p": 1, "the rest": 7}, "shares_within_0.3_eV_of_the_conduction_band_bottom_percent": {"O 2p": 7, "P 3p": 2, "the rest": 91}, "shares_of_the_highest_filled_state_percent": {"Mn 3d": 69, "O 2p": 23, "P 3p": 1, "the rest": 6}, "shares_of_the_lowest_empty_state_percent": {"O 2p": 6, "the rest": 94}}, "structure": {"cell": {"a": 8.284, "b": 12.501, "c": 11.423, "beta": 131.36}, "sites": [["Mn", "4e", 0.0086, 0.469, 0.2368], ["P", "4e", 0.0006, 0.7113, 0.4001], ["P", "4e", 0.3445, 0.5035, 0.1598], ["P", "4e", 0.3508, 0.1517, 0.1007], ["P", "4e", 0.3504, 0.6672, 0.732], ["O", "4e", 0.0018, 0.6023, 0.3521], ["O", "4e", 0.0368, 0.1926, 0.6885], ["O", "4e", 0.1661, 0.2172, 0.0695], ["O", "4e", 0.2115, 0.5316, 0.1984], ["O", "4e", 0.2242, 0.7334, 0.578], ["O", "4e", 0.2209, 0.6047, 0.751], ["O", "4e", 0.2598, 0.0131, 0.5001], ["O", "4e", 0.2915, 0.0829, 0.9746], ["O", "4e", 0.4644, 0.0933, 0.26], ["O", "4e", 0.4849, 0.1017, 0.7643], ["O", "4e", 0.4873, 0.7435, 0.3625]], "relaxed_in": "r²SCAN+U (U = 1.7 eV on Mn)", "starting_structure": "a measured one from the Crystallography Open Database"}, "ground_state": {"method": "r²SCAN+U", "program": "our DFT code", "energy_above_hull_meV_per_atom": 0, "magnetic_order": "antiferromagnetic", "kind_of_order_is_decided_in_this_method": false}, "notes_on_the_results": {"notes": ["What a shell has below the lowest energy that is counted, as in the 2s bands of N, O and F, is left out, so its count can be short. That limit may run through a band here, so the marks and centres of P 3p may depend on it.", "The rest of the states lies in shells that aren't named, such as most elements' outer s, or in no orbital, as between the atoms. At the conduction-band bottom it is so large that the named shells are a poor description. Most metals' empty p shells aren't projected on, so their neighbours' counts and shares take in part of that weight.", "The remaining notes are on the crystal's structure and ground state.", "The magnetic order is undecided, since the lowest states are too close to rank with confidence.", "The gap depends on the order: in r²SCAN+U and on the same k-points, another state, with a net moment of 2.5 μB per formula unit, has a gap that is 0.07 eV narrower."]}, "run_times": {"this_property": ["Our DFT code, r²SCAN+U single point with density of states (64 atoms, 3×3×3 k-mesh, 245-point k-mesh for the density of states, spin-polarised): 16 min on 16 vCPUs (AMD EPYC)."]}}